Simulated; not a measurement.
{"formula": "Au2In2Bi", "space_group": "Cmc2_1", "property": "relaxed structure and formation energy", "method": {"name": "r²SCAN", "program": "dft", "known_error": "On compounds other than oxides and halides in our tests, it missed measured formation enthalpies by 0.06 eV per atom and volumes by 1.6% on average. Its competing phases and elements may have used any of our builds. Put on one zero, their energies agreed within 0.13 meV per atom in nine of ten, but about one magnetic run in fifty ended in another state."}, "notes": ["The values with spin–orbit coupling rest on a further run, with no atom moved. All the others leave it out.", "The hull is built from a list of measured and predicted phases of these elements, in the same method. Most of those were relaxed by a learned potential and then loosely by DFT, which in a few left the potential's cell as it was.", "In our tests the cohesive energies of 22 transition metals missed by 0.4 eV per atom on average, and a compound carries its elements' errors in proportion.", "Without spin–orbit coupling, which lowers free atoms of Tl, Pb, Bi and Po, the cohesive energy is too high.", "The states at the Fermi level are averaged over about 0.1 eV.", "A label such as Au1 counts that element's sites, in the structure's order.", "The formation energy is relative to fcc Au, tetragonal In and rhombohedral Bi.", "Our list of phases has no other structure of this formula, so none was compared."], "caution": "Some of these results are doubtful; see the notes after them.", "structure": {"cell": {"a": 4.224, "b": 19.203, "c": 5.844}, "sites": [["Au", "4a", 0, 0.1506, 0], ["Au", "4a", 0, 0.329, 0.1572], ["In", "4a", 0, 0.2737, 0.7093], ["In", "4a", 0, 0.4542, 0.453], ["Bi", "4a", 0, 0.0869, 0.4444]], "relaxed_in": "r²SCAN", "before_relaxation": {"source": "a calculated one from the Alexandria database", "space_group": "Cmc2_1", "cell": {"a": 4.324, "b": 19.454, "c": 5.792}, "sites": [["Au", "4a", 0, 0.1482, 0], ["Au", "4a", 0, 0.3285, 0.1629], ["In", "4a", 0, 0.2744, 0.7043], ["In", "4a", 0, 0.456, 0.4673], ["Bi", "4a", 0, 0.0873, 0.4582]]}}, "values": {"formation_energy_eV_per_atom": -0.136, "energy_above_hull_meV_per_atom": 87, "cohesive_energy_eV_per_atom": 2.92, "band_gap_eV": 0.0, "states_at_fermi_level_per_eV_per_atom": 0.34, "unenhanced_sommerfeld_coefficient_mJ_per_K2_per_mol_of_atoms": 0.79, "density_g_per_cm3": 11.66, "volume_Å3_per_atom": 23.7, "magnetic_order": "none", "formation_energy_with_spin_orbit_eV_per_atom": -0.127, "band_gap_with_spin_orbit_eV": 0.0, "states_at_fermi_level_with_spin_orbit_per_eV_per_atom": 0.38, "dimensions_of_bonding": 3, "is_polar": true, "nearest_neighbours_Å": {"Au–In": 2.82, "Au–Bi": 2.87}, "neighbours": {"Au1": "5 In (2 at 2.84, 1 at 2.91 and 2 at 2.93 Å), 2 Bi at 2.87 and 3.47 Å and 2 Au at 2.94 Å", "Au2": "5 In (4 at 2.82 to 2.96 and 1 at 3.40 Å), 2 Bi at 2.94 Å and 2 Au at 2.94 Å", "In1": "7 Au (6 at 2.82 to 2.91 and 1 at 3.40 Å)", "In2": "3 Au (2 at 2.93 and 1 at 2.96 Å), 6 Bi (2 at 3.31, 2 at 3.65 and 2 at 3.73 Å) and 2 In at 3.41 Å", "Bi": "4 Au (1 at 2.87, 2 at 2.94 and 1 at 3.47 Å) and 8 In at 3.31 to 3.73 Å"}, "lowest_mixture_of_other_formulas": [{"formula": "AuIn", "space_group": "Cmcm", "share_of_atoms": 0.8, "formation_energy_eV_per_atom": -0.28, "structure_is_from": "our own calculations"}, {"formula": "Bi", "share_of_atoms": 0.2}], "energy_above_that_mixture_meV_per_atom": 87}, "notes_on_the_results": {"notes": ["DFT reaches this structure both by itself and after a learned potential has taken the relaxation's first steps. No distortion of lower symmetry was looked for, except any that an order of spins or orbitals brings, so the crystal may be unstable against one.", "In a separate calculation of its elastic constants at 0 K, a strain lowered the structure's energy, so it came out mechanically unstable. These values are for it undistorted.", "No lower state came from starting with parallel spins."]}, "run_times": {"relaxation_and_ground_state": ["The learned potential PET-MAD, first guess at the structure, which DFT may not use (10 atoms): 9 s on 4 vCPUs (Intel Xeon).", "r²SCAN single point, 14 runs (10 atoms): from 17 s (36 k-points, spin-polarised) to 43 s (400 k-points) on 4 vCPUs (AMD EPYC), summing to 6.5 min.", "r²SCAN single point, 5 runs (spin-polarised, light settings): from 16 s (10 atoms, 162 k-points) to 53 s (20 atoms, 96 k-points) on 16 vCPUs, summing to 2.8 min.", "r²SCAN relaxation, 4 runs (10 atoms): from 18 s (162 k-points, 6 steps) to 34 s (400 k-points, 6 steps) on 16 vCPUs (AMD EPYC), summing to 1.7 min.", "r²SCAN relaxation, 2 runs (10 atoms, 6 steps): 27 s (60 k-points) and 38 s (80 k-points) on 4 vCPUs (AMD EPYC).", "r²SCAN single point with band energies (10 atoms, 216 k-points, bands at 186 k-points): 25 s on 16 vCPUs (AMD EPYC).", "r²SCAN single point with density of states (10 atoms, 100 k-points, 800-point k-mesh for the density of states): 16 s on 16 vCPUs (AMD EPYC).", "r²SCAN+SOC single point with density of states (10 atoms, 100 k-points, 800-point k-mesh for the density of states): 50 s on 16 vCPUs (AMD EPYC).", "Together these used 2.1 vCPU-hours."]}}